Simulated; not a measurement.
{"formula": "TiCoSb", "space_group": "F-43m", "property": "electronic permittivity and Born charges", "method": {"name": "HSE06 perturbation theory, with the ions held, on the structure from r²SCAN", "program": "dft", "known_error": "In our tests of HSE06 on 19 crystals without moments, the electronic permittivity was typically 2% from the measured one, and at worst 35% too low."}, "notes": ["The indices and the reflectance, at normal incidence, hold well below the gap and above the vibrations, and the polarisability is by Clausius and Mossotti's relation.", "The structure's stability wasn't tested in HSE06.", "The values leave out spin–orbit coupling.", "The remaining notes are on the crystal's structure and ground state.", "The gap in r²SCAN is typically 20 to 30% too narrow, by our tests."], "caution": "Some of these results are doubtful; see the notes after them.", "values": {"electronic_permittivity": 17.0, "refractive_index": 4.13, "principal_refractive_indices": [4.126, 4.126, 4.126], "birefringence": 0.0, "reflectance_below_the_gap": 0.372, "electronic_polarisability_Å3_per_formula_unit": 10.1, "electronic_permittivity_tensor": [[17.0, 0, 0], [0, 17.0, 0], [0, 0, 17.0]], "born_charges_e": [{"site": "Ti", "mean": 3.24}, {"site": "Co", "mean": -5.32}, {"site": "Sb", "mean": 2.08}]}, "structure": {"cell": {"a": 5.853}, "sites": [["Ti", "4a", 0, 0, 0], ["Co", "4c", 0.25, 0.25, 0.25], ["Sb", "4b", 0.5, 0.5, 0.5]], "relaxed_in": "r²SCAN", "starting_structure": "a calculated one from the Materials Project"}, "ground_state": {"method": "r²SCAN", "program": "dft", "energy_above_hull_meV_per_atom": 0, "magnetic_order": "none"}, "notes_on_the_results": {"notes": ["Where the gap without exact exchange is narrow or closed, as it is here, HSE06's electronic permittivity can be far off."]}, "run_times": {"this_property": ["HSE06 single point (3 atoms, 5×5×5 k-mesh): 12 s on 16 vCPUs (AMD EPYC).", "HSE06 DFPT permittivity and Born charges with their ground state (3 atoms, 5×5×5 k-mesh, 6×6×6 k-mesh for the field's response in a reduced basis, 3×3×3 k-mesh for the exact exchange in that response): 91 s on 16 vCPUs (AMD EPYC).", "Together these used 27 vCPU-minutes."]}}